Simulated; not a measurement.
{"formula": "Cu6SnWSe8", "space_group": "F-43m", "property": "point defect", "of": {"defect": "Se vacancy", "site": ["Se", "16e", 0.3816, 0.3816, 0.3816]}, "method": {"name": "HSE06 supercell at one k-point, with the atoms held where r²SCAN left them after a search in PBEsol, and corrected for its size", "program": "VASP 6.6.1, with our DFT code for the band gap and the permittivities, and pydefect 0.10.1 for the correction", "known_error": "Seven anion vacancies' levels were 0.5 eV from measured ones on average."}, "notes": ["The remaining notes are on the crystal's structure and ground state.", "r²SCAN puts Cu's and Ag's filled d levels too high, so such a compound's gap is typically 0.6 to 1.1 eV too narrow, and can close."], "caution": "Some of these results are doubtful; see the notes after them.", "values": {"host_band_gap_eV": 1.05, "stable_charges": [0], "further_charges_may_be_stable": true, "transition_levels": []}, "structure": {"cell": {"a": 11.293}, "sites": [["Cu", "24f", 0.2468, 0, 0], ["Sn", "4c", 0.25, 0.25, 0.25], ["W", "4a", 0, 0, 0], ["Se", "16e", 0.3816, 0.3816, 0.3816], ["Se", "16e", 0.8775, 0.8775, 0.8775]], "relaxed_in": "r²SCAN", "starting_structure": "a calculated one from the Open Quantum Materials Database"}, "ground_state": {"method": "r²SCAN", "program": "our DFT code", "energy_above_hull_meV_per_atom": 0, "magnetic_order": "none"}, "notes_on_the_results": {"notes": ["Charges from +2 to 0 were calculated, in a supercell of 64 atoms whose images lie 11.3 Å apart. There, at one mean-value k-point, away from Γ, VASP relaxed eight defect structures with PBEsol, and then, with r²SCAN, the best at each charge that the defect held. A relaxation stops, often at its first step in the second functional, once it is predicted to gain under 4 meV more in the first or 8 meV in the second, and that gain is counted. One that runs out of steps may have up to 50 meV left. The size correction (after Kumagai and Oba) uses a static permittivity of 9.5, from our DFT code's perturbation theory with r²SCAN. That functional gives this crystal a direct gap of only 0.38 eV, so the permittivity is a rough one, from a coarse k-mesh that avoids the points of high symmetry. Of two sites it is on the one that is lowest at a charge of +2, by 1.61 eV in PBEsol. Its other charges were started only there, and on another site its levels may differ.", "VASP then ran HSE06 on one of the defect's structures and on the perfect cell, with the atoms held. Those are the states that were stable in r²SCAN or might become so, and the hybrid hasn't tested any other charge. The valence-band top is the perfect cell's highest level, moved by r²SCAN's step from its k-point to the true top, and the gap of 1.1 eV is HSE06's by our DFT code. These values leave out spin–orbit coupling, which narrows the ground state's gap by 0.03 eV.", "The defect is neutral at every Fermi level, with no level found in the gap. No positive state was found to be stable in the gap. No negative state was found to be stable in the gap.", "Counting from the valence-band top, the study from r²SCAN's energies, in the same gap, has no level in the gap.", "At a charge of 0, its 3 nearest Cu (at first 2.43 Å away) move about 0.5 Å outwards, and its nearest Sn (at first 2.57 Å away) moves about 0.6 Å inwards.", "No run was made at a negative charge, since the search stops where PBEsol shows no level of the defect's own for more electrons, so such a state isn't ruled out.", "The remaining notes are on the crystal's structure and ground state.", "The ground state's band edges weren't searched for again with spin–orbit coupling, so its gap with that may be too wide."]}, "run_times": {"this_property": ["Our DFT code, r²SCAN single point (16 atoms, 3×3×3 k-mesh): 7 s on 4 vCPUs (AMD EPYC).", "Our DFT code, HSE06 single point (16 atoms, 4×4×4 k-mesh): 77 s on 16 vCPUs (AMD EPYC).", "Our DFT code, r²SCAN single point with band energies (16 atoms, 4×4×4 k-mesh, bands at 4 k-points): 15 s on 4 vCPUs (AMD EPYC).", "Our DFT code, r²SCAN DFPT permittivity and Born charges with their ground state (16 atoms, 3×3×3 k-mesh): 2.1 min on 16 vCPUs (AMD EPYC).", "Our DFT code, r²SCAN DFPT Γ-point phonons with their ground state (16 atoms, 3×3×3 k-mesh): 19 min on 16 vCPUs (AMD EPYC).", "pydefect, finite-size charge corrections, 6 runs: 2 s each on 4 vCPUs (Intel Xeon), summing to 12 s.", "Its runs, timed or not, include those on the perfect crystal, and the semilocal search for the defect's structures."]}}